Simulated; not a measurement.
{"reaction": "BH2(OMe) → BH(OMe) + H", "what": "Loss of H from methoxyborane as a radical, in the gas", "ligands": {"OMe": "methoxo"}, "about": "Each species is calculated as one uncharged molecule in vacuum, in its lowest form found, whatever its form in a real solid, liquid or vapour. Molecules are chosen to fill series, and some have never been made.", "series": ["Loss of H from MH2(OMe) as a radical, in the gas", "Loss of X from B(OMe)X2 as a radical, in the gas", "Loss of H from BH2Z as a radical, in the gas"], "method": {"program": "The DFT code, in Gaussian basis sets, with all electrons and scalar relativity (X2C).", "structures": "Shapes, conformers and spins were searched with the learned potential OrbMol-v2. The lowest few of each spin were then relaxed in PBE0-D3(BJ), which also gave the harmonic vibrations. That used x2c-TZVPPall on C and H, and the energies' basis on other atoms.", "energies": "Single points on those structures, each with a search for lower electronic states, in x2c-TZVPPall (quadruple zeta from K on) with added diffuse functions, and with no counterpoise correction. Open shells are unrestricted, and so is a singlet where that lowers it. Each species has the spin that is lowest in ωB97M-V, which is the main method. ωB97M(2) is a double hybrid.", "CCSD(T)": "On restricted Hartree–Fock orbitals, in x2c-TZVPPall, plus MP2's change on going to x2c-QZVPPall with added diffuse functions. Hf to Hg instead have cc-pwCVTZ-PP and cc-pwCVQZ-PP, with core potentials. The valence is correlated, with any shells just under it, and the rest is frozen. It isn't extrapolated to a complete basis.", "thermal_terms": "An ideal gas at 1 bar, of rigid rotors with PBE0-D3(BJ)'s unscaled harmonic vibrations. The entropy of modes under about 100 cm⁻¹ is damped by Grimme's formula. Only one conformer counts, so entropies and free energies of floppy molecules are rough. All the methods share these terms, and the spin–orbit shift.", "charges_and_bond_orders": "Intrinsic charges and spin populations come from the DFT code's own form of intrinsic atomic orbitals, and bond orders are Wiberg–Mayer indices in similar orbitals.", "spin_orbit_coupling": "Only degenerate radicals' first-order lowering is counted, from their PBE0 orbitals, or for a free atom from the DFT code's built-in PBE atom."}, "check_against_measurements": "This reaction counts as unchecked, as the check had too few cases like it. On 36 measured main-group bond enthalpies (nearly all to H, halogens or alkyls, and none of them to Ga or In), ωB97M-V is off by a mean of 10 kJ/mol (3.1%), and passes the marks that were set beforehand.", "check_of_the_search": "Of 139 random reactions that were searched again, with 2.5 times the effort and other random starts, 0 of 263 species and 2 of 32 saddles came out over 4 kJ/mol lower. The largest fall in a barrier was 41 kJ/mol (13%). The reaction enthalpies moved by a mean of 0.1 kJ/mol (0.04%). That leaves out 1 whose repeat hadn't ended.", "products_less_reactants": {"enthalpy_at_298_K_kJ_per_mol": {"ωB97M-V": 440.0, "PBE0-D3(BJ)": 418.0, "r²SCAN-D4": 415.1, "ωB97M(2)": 437.0, "CCSD(T)": 435.6}, "agreement": "The 5 values agree on its sign. They span 25 kJ/mol, or 6% of ωB97M-V's.", "its_parts_kJ_per_mol": {"ωB97M-V electronic energy": 463.0, "spin–orbit shift": 0.0, "PBE0-D3(BJ) zero-point energy": -29.1, "heating to 298 K": 6.1}, "PBE0-D3(BJ)_entropy_at_298_K_J_per_mol_K": 119, "ωB97M-V_Gibbs_energy_at_1_bar_kJ_per_mol": {"298 K": 405, "500 K": 380, "700 K": 354}, "D3(BJ)_dispersion's_part_of_PBE0's_value_kJ_per_mol": 0.8}, "the_broken_bond_in_PBE0-D3(BJ)": {"ligand": "H", "distances_Å": {"B–H": 1.203}, "bond_order": 0.97, "relaxed_force_constant_N_per_m": 357, "ligand's_intrinsic_charge_e": -0.03, "ligand's_Bader_charge_e": -0.64, "electronic_energy_to_part_the_unrelaxed_fragments_kJ_per_mol": 442, "their_relaxation_afterwards_kJ_per_mol": {"the rest": -2, "the ligand": 0}}, "ceilings_on_the_rate": {"method": "A rough ceiling, as no path was searched: the equilibrium constant, times the rate at which the two products would rejoin if every collision of hard spheres 5 Å across did so, and at most kT/h. A barrier to rejoining, a change of spin or the need to line up makes the real rate lower, perhaps by powers of ten. It's the forward rate alone, in the high-pressure limit, so a small molecule at a reactor's pressure can be far slower, and a surface far faster. The rates aren't checked against measurements, and an error of 10 kJ/mol changes one 8-fold at 300 °C. The methods share their entropies, whose error can be tenfold too, and isn't in the spread.", "200 °C": {"log10_of_the_rate_per_s": {"ωB97M-V": -31.7, "PBE0-D3(BJ)": -29.3, "r²SCAN-D4": -29.0, "ωB97M(2)": -31.4, "CCSD(T)": -31.2}, "spread_across_methods_in_powers_of_ten": 2.7, "in_ωB97M-V": {"set_by": "the products' parting", "ΔH_kJ_per_mol": 443, "log10_of_the_prefactor_of_exp(−ΔH/RT)_per_s": 17.2}}, "300 °C": {"log10_of_the_rate_per_s": {"ωB97M-V": -23.2, "PBE0-D3(BJ)": -21.2, "r²SCAN-D4": -21.0, "ωB97M(2)": -22.9, "CCSD(T)": -22.8}, "spread_across_methods_in_powers_of_ten": 2.3, "in_ωB97M-V": {"set_by": "the products' parting", "ΔH_kJ_per_mol": 444, "log10_of_the_prefactor_of_exp(−ΔH/RT)_per_s": 17.3}}, "400 °C": {"log10_of_the_rate_per_s": {"ωB97M-V": -17.2, "PBE0-D3(BJ)": -15.5, "r²SCAN-D4": -15.3, "ωB97M(2)": -17.0, "CCSD(T)": -16.9}, "spread_across_methods_in_powers_of_ten": 1.9, "in_ωB97M-V": {"set_by": "the products' parting", "ΔH_kJ_per_mol": 445, "log10_of_the_prefactor_of_exp(−ΔH/RT)_per_s": 17.3}}}, "species": [{"species": "BH2(OMe)", "name": "methoxyborane", "formula": "CH5BO", "spin": "singlet", "starts_relaxed": {"by the learned potential": 24, "by DFT, until clearly higher": 3}, "in_PBE0-D3(BJ)": {"bonds_to_the_centre": [{"ligand": "H", "count": 2, "distances_Å": {"B–H": 1.203}, "bond_order": 0.97, "relaxed_force_constant_N_per_m": 357, "ligand's_intrinsic_charge_e": -0.03}, {"ligand": "OMe", "count": 1, "distances_Å": {"B–O": 1.339}, "bond_order": 1.3, "relaxed_force_constant_N_per_m": 708, "ligand's_intrinsic_charge_e": -0.14}], "angles_degrees": {"H–B–H": [123], "H–B–O": [117, 120]}, "centre's_charge_e": {"intrinsic": 0.15, "Bader": 2.05}, "dipole_moment_D": 1.63, "highest_filled_level_eV": -8.62, "orbital_gap_eV": 8.11, "zero_point_energy_kJ_per_mol": 167.5, "entropy_at_298_K_J_per_mol_K": 268, "strongest_harmonic_infrared_bands_[cm⁻¹,km/mol]": [[1029, 63], [1401, 213], [1505, 48], [2541, 109], [2649, 173]], "atoms_Å": "B 0.000 0.000 0.000; H -0.462 -0.910 0.636; H -0.635 0.623 -0.799; C 2.130 -0.301 1.086; O 1.279 0.359 0.170; H 2.494 0.426 1.814; H 2.982 -0.710 0.542; H 1.605 -1.107 1.604"}}, {"species": "BH(OMe)", "name": "hydrido(methoxo)boron", "formula": "CH4BO", "spin": "doublet", "⟨S²⟩_in_ωB97M-V": 0.752, "starts_relaxed": {"by the learned potential": 32, "by DFT, until clearly higher": 4}, "in_PBE0-D3(BJ)": {"bonds_to_the_centre": [{"ligand": "H", "count": 1, "distances_Å": {"B–H": 1.2}, "bond_order": 0.97, "relaxed_force_constant_N_per_m": 359, "ligand's_intrinsic_charge_e": 0.02}, {"ligand": "OMe", "count": 1, "distances_Å": {"B–O": 1.322}, "bond_order": 1.38, "relaxed_force_constant_N_per_m": 736, "ligand's_intrinsic_charge_e": -0.13}], "angles_degrees": {"H–B–O": [121]}, "centre's_charge_e": {"intrinsic": 0.11, "Bader": 1.42}, "centre's_intrinsic_spin_population": 0.92, "dipole_moment_D": 1.72, "highest_filled_level_eV": -5.46, "orbital_gap_eV": 4.37, "zero_point_energy_kJ_per_mol": 138.4, "entropy_at_298_K_J_per_mol_K": 271, "strongest_harmonic_infrared_bands_[cm⁻¹,km/mol]": [[1040, 74], [1394, 176], [1510, 69], [2577, 136], [3051, 41]], "atoms_Å": "B 0.000 0.000 0.000; H -0.365 -0.146 -1.134; C 1.340 -0.701 1.888; O 0.874 -0.826 0.551; H 1.091 -1.615 2.426; H 2.423 -0.583 1.864; H 0.882 0.158 2.381"}}, {"species": "H", "name": "hydrogen atom", "formula": "H", "smiles": "[H]", "spin": "doublet", "⟨S²⟩_in_ωB97M-V": 0.75}], "run_times": ["search over shapes, conformers and spins, with the learned potential OrbMol-v2, 2 runs (7 to 8 atoms): 17 to 21 s each on 4 vCPUs (AMD EPYC).", "PBE0-D3(BJ) relaxations and vibrations, in the DFT code, 3 runs (1 to 8 atoms): 4 to 89 s each on 4 vCPUs (AMD EPYC, Intel Xeon).", "single points in four functionals, with PBE0's charges and bond orders, in the DFT code, 3 runs (1 to 8 atoms): 7 to 50 s each on 4 vCPUs (AMD EPYC, Intel Xeon).", "CCSD(T) in a triple-zeta basis, and MP2 in a quadruple-zeta one, in the DFT code (8 atoms): 12 s on 8 vCPUs (AMD EPYC).", "CCSD(T) in a triple-zeta basis, and MP2 in a quadruple-zeta one, in the DFT code, 2 runs (1 to 7 atoms): 2 to 33 s each on 4 vCPUs (AMD EPYC).", "PBE0-D3(BJ) single points of the two unrelaxed fragments, in the DFT code (7 atoms): 5 s on 4 vCPUs (AMD EPYC)."]}